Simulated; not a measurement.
{"formula": "TmTe", "space_group": "Fm-3m", "property": "a lanthanide's 4f levels, the gap with them, and whether a valence holds", "method": {"name": "r²SCAN+U on the 4f shell, starting from the crystal as relaxed in r²SCAN+rVV10", "program": "our DFT code", "settings": {"U": 5, "valence": 3}, "run_in": "r²SCAN+U, with Tm³⁺ and U = 5 eV", "in_general": "The crystal is recalculated, unmoved, with U on the 4f electrons, their spins usually parallel, without spin–orbit coupling or multiplets. Gaps are mostly too narrow: at U = 5 eV, EuO gets 0.3 eV in its measured cell, against 0.9 measured (Steeneken, arXiv:1203.6771), and less if relaxed without U. Trivalent ions' 4f levels lie 1.5 to 2.5 eV too low against anions' states, which widens Ce³⁺'s gaps. Our DFT code or VASP gives the states and their weights on the 4f shell, and our own scripts steer the shell to its valence and read the levels from those weights.", "caveats": ["Our PAW files hold the 4f electrons of Tm in the core, as those of a trivalent ion, so its 4f moments and levels are left out unless a method treats that shell by name. The crystal may really hold Tm²⁺, and values for the trivalent ion would then be far off through no fault of the functionals."]}, "values": {"band_gap_with_the_4f_electrons_by_r²SCAN+U_in_eV": null, "position_of_the_highest_filled_4f_level_by_r²SCAN+U_in_eV": null, "position_of_the_lowest_empty_4f_level_by_r²SCAN+U_in_eV": null, "whether_the_4f_shell_keeps_its_valence_in_r²SCAN+U": false}, "structure": {"cell": {"a": 6.023}, "sites": [["Tm", "4a", 0, 0, 0], ["Te", "4b", 0.5, 0.5, 0.5]], "relaxed_in": "r²SCAN+rVV10", "starting_structure": "a measured one from the Crystallography Open Database"}, "notes_on_the_results": {"notes": ["4f levels: our DFT code calculated the crystal again in r²SCAN+U, with U − J = 5 eV on Tm's 4f electrons, which are in the valence, without spin–orbit coupling and without moving an atom. It started Tm as Tm³⁺, 4f¹², with all 4f spins parallel.", "The shell doesn't keep that count: it gains electrons. It ends with 12.92 electrons an atom, and no levels or gap are given for this valence. That need not happen in the real crystal, since this method binds 4f electrons too strongly, and does the same in Sm metal, which is trivalent.", "Warning: what follows is for the state that it ended in, and doesn't count as a result. The highest filled 4f level is centred 0.4 eV below the Fermi level, and the lowest empty one 5.7 eV above the Fermi level. Band gap with the 4f electrons: none."]}, "run_times": {"this_calculation": ["Our DFT code, r²SCAN+U ground state, after a search of 4f occupations in PBEsol+U (2 atoms, 7×7×7 k-mesh, spin-polarised): 33 s on 16 vCPUs (Intel Xeon)."]}}